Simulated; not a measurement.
{"formula": "Sr2Co2O5", "space_group": "Ima2", "property": "magnetic ordering temperature, exchange couplings and magnons", "method": {"name": "r²SCAN linear response, with a classical Monte Carlo", "program": "The DFT code and UppASD 6.0.2", "known_error": "For each of ten metals of 3d elements in our tests, it gave too high an ordering temperature, by a factor of up to two, and for SrFeO₃ by four."}, "notes": ["These values belong to the calculated collinear order, which may well not be the real one, and another order would have others.", "The spins are turned slightly, with all the electrons free to relax, and the energy is mapped on E = −Σ J e·e over pairs of unit vectors, so a positive J favours parallel spins.", "The response is on a k-mesh of 405 points, with 192 empty bands and a smearing of 0.1 eV.", "The response leaves out the U with which the crystal was relaxed.", "The model leaves out anisotropy, which can hold a collinear order against a small gain.", "The Curie–Weiss temperature is much rougher than an ordering temperature, and can have the wrong sign where couplings compete.", "A coupling's neighbours are the number of such pairs that an atom of its first site has, on average.", "An element's sites are numbered as they come in the structure.", "The remaining notes are on the crystal's structure and ground state.", "A real form can lie above another if it is made at high pressure or temperature. DFT can also misrank two forms, as r²SCAN puts rutile above anatase, and hcp Co above bcc.", "r²SCAN+U can choose the wrong magnetic order, or give one to a crystal that really has none."], "caution": "Some of these results are doubtful; see the notes after them.", "values": {"curie_temperature_K": null, "mean_field_temperature_K": null, "curie_weiss_temperature_K": 17, "model_keeps_the_order": false, "magnon_bandwidth_meV": null, "mean_spins_with_what_they_induce_μB": {"Co1": 2.98, "Co2": 3.81}, "chief_couplings": [{"pair": "Co2–Co2", "distance_Å": 3.38, "neighbours": 2, "spins": "parallel", "J_meV": -8.3}, {"pair": "Co2–Co2", "distance_Å": 5.37, "neighbours": 2, "spins": "parallel", "J_meV": -9.4}, {"pair": "Co1–Co1", "distance_Å": 3.83, "neighbours": 4, "spins": "parallel", "J_meV": 61.9}, {"pair": "Co1–Co1", "distance_Å": 5.37, "neighbours": 2, "spins": "parallel", "J_meV": -8.8}, {"pair": "Co1–Co1", "distance_Å": 5.47, "neighbours": 2, "spins": "parallel", "J_meV": -7.6}, {"pair": "Co1–Co2", "distance_Å": 4.04, "neighbours": 2, "spins": "opposed", "J_meV": -33.2}, {"pair": "Co1–Co2", "distance_Å": 5.5, "neighbours": 2, "spins": "opposed", "J_meV": 4.2}]}, "structure": {"cell": {"a": 16.097, "b": 5.471, "c": 5.367}, "sites": [["Sr", "8c", 0.1098, 0.0094, 0], ["Co", "4a", 0, 0, 0.4979], ["Co", "4b", 0.25, 0.5624, 0.0354], ["O", "4b", 0.25, 0.6185, 0.3901], ["O", "8c", 0.0043, 0.7486, 0.2494], ["O", "8c", 0.1436, 0.0311, 0.4878]], "relaxed_in": "r²SCAN+U (U = 2.3 eV on Co)", "starting_structure": "a measured one from the Crystallography Open Database"}, "measured": ["The measured magnetic order is antiferromagnetic, in a G-type pattern, at 10 K, by neutron diffraction, on a powder (Muñoz et al., Physical Review B, 2008).", "The measured Néel temperature is 537 K, by differential scanning calorimetry, on a polycrystal (Muñoz et al., Physical Review B, 2008).", "A real order can be non-collinear, or repeat over a longer distance than any of the few arrangements that are calculated."], "ground_state": {"method": "r²SCAN+U", "program": "dft", "energy_above_hull_meV_per_atom": 28, "magnetic_order": "ferrimagnetic", "kind_of_order_is_decided_in_this_method": false}, "notes_on_the_results": {"notes": ["An oxide or a halide without a gap is often a false metal, whose couplings can be far from the real crystal's.", "In this calculation it is a metal. The moments on O1 (0.32 μB), O2 (0.16 μB) and O3 (0.20 μB) count as induced, and not as spins.", "All of one atom's couplings add up to: Co1 +270, Co2 +24.8 meV. In such a sum each counts as positive where it favours this order. The model fades them out between 7 and 14 Å, and each sum is of the faded ones, though the chief couplings are given whole. In the model, parallel spins lie 58 meV per spin above this order, with the structure held.", "Cooled in UppASD, the model ends in a spiral or canted state, 1.1 meV per spin below this order. That gain is 1.5% of the cooled state's energy. In that state the Co1–Co2 pairs at 4.04 Å that are opposed in this order have a mean cosine of −0.86, and the Co2–Co2 pairs at 5.37 Å that are parallel in this order have a mean cosine of +0.12.", "In a classical Monte Carlo (UppASD) the cooled state orders at 460 K, against 872 K in mean field. Since that state isn't the collinear order that was calculated, neither of its temperatures is given as a value. In a ferrimagnet the Curie–Weiss temperature describes only the susceptibility far above the transition, and says little about the transition itself.", "The remaining notes are on the crystal's structure and ground state.", "Another structure of this formula, one from the Materials Project in space group Pnma, lies 26 meV per atom below the crystal.", "The magnetic order is undecided, since the lowest states are too close to rank with confidence.", "The crystal comes out as a metal with its U, which suits insulators: a U favours moments, and an order of charges or orbitals that would open a gap can be missed."]}, "run_times": {"this_property": ["r²SCAN single point (18 atoms, 64 k-points, spin-polarised, light settings): 79 s on 4 vCPUs (AMD EPYC).", "r²SCAN single point with exchange couplings (18 atoms, 405 k-points, spin-polarised): 43 min on 16 vCPUs (AMD EPYC).", "UppASD, classical Heisenberg Monte Carlo temperature scan with the model's ground state (4 spins and 368 couplings per cell, supercells of some thousands of spins): 28 s on 16 vCPUs (AMD EPYC).", "Together these used 12 vCPU-hours."]}}